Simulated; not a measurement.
{"formula": "ScHf2TaCo8", "space_group": "R3m", "property": "electric field gradients and quadrupole couplings", "method": {"name": "r²SCAN", "program": "dft", "known_error": "In our tests on 74 crystals, none a known magnet or with a U, 83 quadrupole couplings lay typically 10% from the measured ones, but small ones can be far off, and in four salts with nearly degenerate d orbitals Fe's Mössbauer splittings were mostly 1.6 to 3 times too large."}, "notes": ["The gradients are for atoms at rest. Vzz is the tensor's principal value of largest size. A coupling is the size of eQVzz/h, for the isotope's tabulated quadrupole moment Q (Stone, IAEA, INDC(NDS)-0833, 2021). A site's number counts its element's sites in the structure's order.", "Spin–orbit coupling is left out, which can move the gradients at and beside Hf and Ta. In our tests it moved some heavy elements' by next to nothing, and Bi's in Bi₂Se₃ by over half.", "The gradients are those of the magnetic state, whose order, uneven filling of the orbitals or slight distortion can give a site a gradient or an asymmetry that the structure's symmetry forbids. Where it makes a site's atoms differ, the largest is given. An NQR line leaves out the hyperfine field of that order, which would split it.", "The remaining notes are on the crystal's structure and ground state.", "r²SCAN puts the magnetic metals Cr, Fe and Co too low in energy beside many of their compounds, so one that has been made can seem unstable, most of all where that element is among its competing phases.", "r²SCAN can give a metal moments that are too large, or that the real one lacks, and can choose the wrong order."], "values": {"sites": {"Sc": {"Vzz_1e21_V_per_m2": 0.63, "asymmetry": 0.0, "Vzz_axis": "along c (towards a neighbouring Hf)", "isotope": "45Sc", "quadrupole_coupling_size_MHz": 3.35, "highest_NQR_line_MHz": 0.717}, "Hf1": {"Vzz_1e21_V_per_m2": 3.97, "asymmetry": 0.0, "isotope": "177Hf", "quadrupole_coupling_size_MHz": 324, "highest_NQR_line_MHz": 69.4}, "Hf2": {"Vzz_1e21_V_per_m2": -2.6, "asymmetry": 0.0, "isotope": "177Hf", "quadrupole_coupling_size_MHz": 212, "highest_NQR_line_MHz": 45.4}, "Ta": {"Vzz_1e21_V_per_m2": -5.36, "asymmetry": 0.0, "isotope": "181Ta", "quadrupole_coupling_size_MHz": 411, "highest_NQR_line_MHz": 88.1}, "Co1": {"Vzz_1e21_V_per_m2": -4.83, "asymmetry": 0.0, "isotope": "59Co", "quadrupole_coupling_size_MHz": 49.1, "highest_NQR_line_MHz": 10.5}, "Co2": {"Vzz_1e21_V_per_m2": -4.06, "asymmetry": 0.0, "isotope": "59Co", "quadrupole_coupling_size_MHz": 41.3, "highest_NQR_line_MHz": 8.84}, "Co3": {"Vzz_1e21_V_per_m2": -4.19, "asymmetry": 0.02, "isotope": "59Co", "quadrupole_coupling_size_MHz": 42.6, "highest_NQR_line_MHz": 9.12}, "Co4": {"Vzz_1e21_V_per_m2": -4.59, "asymmetry": 0.03, "isotope": "59Co", "quadrupole_coupling_size_MHz": 46.7, "highest_NQR_line_MHz": 10.0}}}, "structure": {"cell": {"a": 4.842, "c": 23.708}, "sites": [["Sc", "3a", 0, 0, 0], ["Hf", "3a", 0, 0, 0.1249], ["Hf", "3a", 0, 0, 0.503], ["Ta", "3a", 0, 0, 0.6278], ["Co", "3a", 0, 0, 0.3136], ["Co", "3a", 0, 0, 0.8135], ["Co", "9b", 0.1662, 0.8338, 0.8975], ["Co", "9b", 0.167, 0.833, 0.3963]], "relaxed_in": "r²SCAN", "starting_structure": "a calculated one, made by putting other elements into a structure from the Materials Project or the Crystallography Open Database and relaxing it with the learned potential PET-OMat"}, "ground_state": {"method": "r²SCAN", "program": "dft", "energy_above_hull_meV_per_atom": 50, "magnetic_order": "ferromagnetic"}, "notes_on_the_results": {"notes": ["At Hf1, Hf2, Ta, Co1, Co2, Co3 and Co4, a coarser mesh of k-points may change the gradient by up to a quarter, or by 0.04 × 10²¹ V/m² where it is small."]}, "run_times": {"this_property": ["r²SCAN single point with electric field gradients, 2 runs (12 atoms, spin-polarised): 56 s (500 k-points) and 2.1 min (1,323 k-points) on 16 vCPUs (AMD EPYC)."]}}